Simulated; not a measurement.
{"formula": "CdZnSe2", "space_group": "P-4m2", "property": "surface energy and band edges", "of": {"face": "(0 0 1)", "termination": "half a plane of Zn, with Se at 1.34 Å beneath it as cut"}, "method": {"name": "r²SCAN+rVV10 on a slab, with HSE06 for the band edges that are marked so", "program": "dft", "known_error": "In our tests on ten faces, ionisation energies were on average 0.4 eV off in HSE06 and 0.8 in r²SCAN, and up to 1.1 and 1.7 too low (MgO), and seven faces' affinities 0.3 and 0.4 eV off on average, and up to 0.9 and 1.2; the surface energy is untested."}, "notes": ["The cut leaves half of one plane on each side, and a face that ends in a whole plane can have very different values.", "The cut breaks 11.8 Zn–Se (2.46 Å) bonds per nm², for the two new faces together.", "The slab is bare and stoichiometric. A learned potential (PET-OMat) chose its cut and starting positions, from which r²SCAN+rVV10 relaxed it, with its middle held. A reconstruction may have been missed.", "The remaining notes are on the crystal's structure and ground state.", "The gap in r²SCAN+rVV10 is typically 20 to 30% too narrow, by our tests."], "caution": "Some of these results are doubtful; see the notes after them.", "values": {"surface_energy_J_per_m2": 0.61, "ionisation_energy_eV": 5.69, "electron_affinity_eV": 4.39, "ionisation_energy_hse06_eV": 5.97, "electron_affinity_hse06_eV": 4.12, "gap_at_face_eV": 1.3, "tensile_surface_stress_averaged_over_directions_N_per_m": -0.1, "outer_atoms_move_out_from_slab_middle_A": {"Zn": -1.2}}, "structure": {"cell": {"a": 4.125, "c": 5.937}, "sites": [["Cd", "1a", 0, 0, 0], ["Zn", "1c", 0.5, 0.5, 0.5], ["Se", "2g", 0, 0.5, 0.2739]], "relaxed_in": "r²SCAN+rVV10", "starting_structure": "a calculated one from the Materials Project", "slab": {"atoms": 32, "thickness_A": 23.7, "surface_cell": {"a": 5.83, "b": 5.83, "gamma": 90.0}}}, "ground_state": {"method": "r²SCAN+rVV10", "program": "dft", "energy_above_hull_meV_per_atom": 14, "magnetic_order": "none"}, "notes_on_the_results": {"notes": ["Relaxing moves Zn atoms by up to 1.2 Å, so the values are of a face that has rearranged, and may no longer end as it was cut.", "Another cut of this face gives 0.68 J/m².", "The remaining notes are on the crystal's structure and ground state.", "Another structure of this formula, one built by analogy in space group I-42d, lies 10 meV per atom below the crystal."]}, "run_times": {"this_property": ["The learned potential PET-OMat, first guess at the structure, which DFT may not use (4 atoms): 8 s on 4 vCPUs (AMD EPYC).", "The learned potential PET-OMat, screening and relaxations of candidate slabs, 3 runs (at most 128 atoms): from 21 s (1 face) to 94 s (12 faces) on 16 vCPUs, summing to 2.5 min.", "r²SCAN+rVV10 relaxation in a fixed cell, 8 runs (cell with vacuum): from 50 s (16 atoms, 12 k-points, 3 steps) to 6.5 min (40 atoms, 6 k-points, 4 steps) on 16 vCPUs, summing to 19 min.", "r²SCAN+rVV10 single point, 6 runs (cell with vacuum): from 58 s (24 atoms, 20 k-points) to 2.1 min (40 atoms, 12 k-points) on 16 vCPUs (Intel Xeon), summing to 8.4 min.", "r²SCAN+rVV10 single point, 10 runs: from 14 s (4 atoms, 120 k-points) to 2.5 min (28 atoms, 6 k-points, cell with vacuum) on 4 vCPUs (Intel Xeon), summing to 12 min.", "r²SCAN+rVV10 single point with band energies, 4 runs (cell with vacuum): from 2.4 min (32 atoms, 16 k-points, bands at 17 k-points) to 9.0 min (40 atoms, 12 k-points, bands at 22 k-points) on 16 vCPUs, summing to 17 min.", "r²SCAN+rVV10 single point with band energies, 2 runs (4 atoms, bands at 1 k-point): 11 s (64 k-points) and 22 s (245 k-points) on 4 vCPUs (Intel Xeon).", "HSE06 single point, 5 runs: from 55 s (4 atoms, 245 k-points) to 19 min (28 atoms, 6 k-points, cell with vacuum) on 16 vCPUs, summing to 33 min.", "Together these used 22 vCPU-hours.", "These runs were for 4 cuts of its faces together."]}}